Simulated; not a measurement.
{"formula": "PdGaF5", "space_group": "Immm", "property": "band gap and magnetic moments under pressure", "method": {"name": "r²SCAN, from cells of slightly less and more volume with the shape and atoms relaxed, at 0 K", "program": "dft", "known_error": "In our tests of r²SCAN on nine mostly stiff crystals without moments, the gap's dE/d ln V was on average 1.0 eV from the measured one and its dE/dP 7 meV per GPa, though a soft crystal's error per GPa can be many times that, and those tests say nothing of a magnet's slopes."}, "notes": ["The remaining notes are on the crystal's structure and ground state.", "r²SCAN can choose the wrong magnetic order, or give one to a crystal that really has none."], "caution": "Some of these results are doubtful; see the notes after them.", "values": {"gap_slope_with_pressure_meV_per_GPa": -12.7, "gap_slope_with_log_volume_eV": 1.31, "least_direct_gap_slope_with_log_volume_eV": 1.32, "log_moment_slope_with_log_volume": 0.13, "hydrostatic_bulk_modulus_GPa": 103}, "structure": {"cell": {"a": 3.723, "b": 6.388, "c": 7.919}, "sites": [["Pd", "2a", 0, 0, 0], ["Ga", "2c", 0.5, 0.5, 0], ["F", "2d", 0.5, 0, 0.5], ["F", "4h", 0, 0.3008, 0.5], ["F", "4i", 0, 0, 0.2663]], "relaxed_in": "r²SCAN", "starting_structure": "a calculated one from the Alexandria database"}, "ground_state": {"method": "r²SCAN", "program": "dft", "energy_above_hull_meV_per_atom": 54, "band_gap_eV": 1.58, "magnetic_order": "antiferromagnetic"}, "notes_on_the_results": {"notes": ["With 2% less and more volume (steps of 0.02 in ln V), and the shape and atoms relaxed, in the same magnetic order, the pressure changes by +2.16 and −1.97 GPa, which is a bulk modulus of 103 GPa. Each 1% of volume changes a by 0.21%, b by 0.54% and c by 0.25%.", "The r²SCAN gap changes by −28 meV when squeezed and by +25 meV when stretched, so dE/d ln V is 1.31 eV and dE/dP is −12.7 meV per GPa.", "The least direct gap changes by −28 meV when squeezed and by +25 meV when stretched, so its dE/d ln V is 1.32 eV and its dE/dP is −12.8 meV per GPa.", "The integral of the spin density's size, which is 0.27 μB per atom, changes by −0.26% when squeezed and by +0.24% when stretched, so d ln m/d ln V is 0.13.", "Its elastic constants didn't settle whether the structure is mechanically stable, and these results are for it with its symmetry kept.", "The remaining notes are on the crystal's structure and ground state.", "Without a U, the gap in r²SCAN of a compound with moments on an open d shell can be several times too narrow."]}, "run_times": {"this_property": ["r²SCAN relaxation in a fixed cell, 7 runs (14 atoms, 243 k-points, spin-polarised): from 6 s (1 step) to 30 s (3 steps) on 16 vCPUs, summing to 2.2 min.", "r²SCAN single point with band energies, 3 runs (14 atoms, 243 k-points, spin-polarised): from 19 s to 23 s (both of those: bands at 49 k-points) on 16 vCPUs (Intel Xeon), summing to 63 s.", "Together these used 52 vCPU-minutes."]}}